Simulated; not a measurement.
{"formula": "Sc3PtAg2", "space_group": "P4/mmm", "property": "relaxed structure and formation energy", "method": {"name": "r²SCAN", "program": "dft", "known_error": "On alloys and other crystals with few anions or none in our tests, it missed measured formation enthalpies by 0.05 eV per atom and volumes by 1.5% on average. Its competing phases and elements may have used any of our builds. Put on one zero, their energies agreed within 0.13 meV per atom in nine of ten, but about one magnetic run in fifty ended in another state."}, "notes": ["A learned potential took the relaxation's first steps, and DFT finished it. No distortion of lower symmetry was looked for, except any that an order of spins or orbitals brings, so the crystal may be unstable against one.", "The values with spin–orbit coupling rest on a further run, with no atom moved. All the others leave it out.", "The hull is built from a list of measured and predicted phases of these elements, in the same method. Most of those were relaxed by a learned potential and then loosely by DFT, which in a few left the potential's cell as it was.", "In our tests the cohesive energies of 22 transition metals missed by 0.4 eV per atom on average, and a compound carries its elements' errors in proportion.", "The states at the Fermi level are averaged over about 0.1 eV.", "A label such as Sc1 counts that element's sites, in the structure's order.", "The formation energy is relative to hcp Sc (ferromagnetic in r²SCAN, unlike the real metal; the moments lower that metal by about 40 meV per Sc atom), fcc Pt and fcc Ag.", "Our list of phases has no other structure of this formula, so none was compared."], "values": {"formation_energy_eV_per_atom": -0.626, "energy_above_hull_meV_per_atom": 44, "cohesive_energy_eV_per_atom": 4.54, "band_gap_eV": 0.0, "states_at_fermi_level_per_eV_per_atom": 0.65, "unenhanced_sommerfeld_coefficient_mJ_per_K2_per_mol_of_atoms": 1.53, "density_g_per_cm3": 7.89, "volume_Å3_per_atom": 19.14, "magnetic_order": "none", "formation_energy_with_spin_orbit_eV_per_atom": -0.622, "band_gap_with_spin_orbit_eV": 0.0, "states_at_fermi_level_with_spin_orbit_per_eV_per_atom": 0.63, "dimensions_of_bonding": 3, "is_polar": false, "nearest_neighbours_Å": {"Sc–Pt": 2.85, "Sc–Ag": 2.94}, "neighbours": {"Sc1": "8 Ag at 2.94 Å and 6 Sc (4 at 3.36 and 2 at 3.53 Å)", "Sc2": "4 Pt at 2.85 Å, 4 Ag at 2.97 Å and 6 Sc (1 at 3.15, 4 at 3.36 and 1 at 3.53 Å)", "Pt": "8 Sc at 2.85 Å, 4 Pt at 3.36 Å and 2 Ag at 3.36 Å", "Ag": "8 Sc (4 at 2.94 and 4 at 2.97 Å), 4 Ag at 3.36 Å and 1 Pt at 3.36 Å"}, "lowest_mixture_of_other_formulas": [{"formula": "ScAg2", "space_group": "I4/mmm", "share_of_atoms": 0.5, "formation_energy_eV_per_atom": -0.292, "structure_is_from": "the Materials Project"}, {"formula": "Sc2Pt", "space_group": "Pnma", "share_of_atoms": 0.5, "formation_energy_eV_per_atom": -1.047, "structure_is_from": "the Materials Project"}], "energy_above_that_mixture_meV_per_atom": 44}, "structure": {"cell": {"a": 3.355, "c": 10.201}, "sites": [["Sc", "1a", 0, 0, 0], ["Sc", "2g", 0, 0, 0.3457], ["Pt", "1d", 0.5, 0.5, 0.5], ["Ag", "2h", 0.5, 0.5, 0.1709]], "relaxed_in": "r²SCAN", "before_relaxation": {"source": "a calculated one from the Alexandria database", "space_group": "P4/mmm", "cell": {"a": 3.373, "c": 10.249}, "sites": [["Sc", "1a", 0, 0, 0], ["Sc", "2g", 0, 0, 0.3446], ["Pt", "1d", 0.5, 0.5, 0.5], ["Ag", "2h", 0.5, 0.5, 0.1705]]}}, "notes_on_the_results": {"notes": ["No lower state came from starting with parallel or opposed spins."]}, "run_times": {"relaxation_and_ground_state": ["The learned potential PET-MAD, first guess at the structure, which DFT may not use (6 atoms): 10 s on 4 vCPUs (AMD EPYC).", "r²SCAN single point, 10 runs: from 10 s (6 atoms, 288 k-points, light settings) to 43 s (12 atoms, 144 k-points, spin-polarised, light settings) on 4 vCPUs (Intel Xeon), summing to 3.8 min.", "r²SCAN relaxation (6 atoms, 324 k-points, 4 steps): 19 s on 4 vCPUs (Intel Xeon).", "r²SCAN single point with band energies (6 atoms, 392 k-points, bands at 196 k-points): 21 s on 4 vCPUs (Intel Xeon).", "r²SCAN single point with density of states (6 atoms, 144 k-points, 1,152-point k-mesh for the density of states): 18 s on 4 vCPUs (Intel Xeon).", "r²SCAN+SOC single point with density of states (6 atoms, 144 k-points, 1,152-point k-mesh for the density of states): 24 s on 16 vCPUs (Intel Xeon).", "Together these used 26 vCPU-minutes."]}}